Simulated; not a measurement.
{"formula": "Rb3HoSc2S6", "space_group": "C2/m", "property": "electric field gradients and quadrupole couplings", "method": {"name": "r²SCAN+rVV10", "program": "our DFT code", "known_error": "In our tests on 74 crystals, 83 quadrupole couplings of various elements lay typically 10% from the measured ones, and within 25% four times in five, though small ones can be far off."}, "notes": ["The gradients are for atoms at rest. Vzz is the tensor's principal value of largest size. A coupling is the size of eQVzz/h, for the isotope's tabulated quadrupole moment Q (Stone, IAEA, INDC(NDS)-0833, 2021). A site's number counts its element's sites in the structure's order.", "Any hyperfine field from the 4f moments of Ho is left out.", "The remaining notes are on the crystal's structure and ground state.", "Ho is calculated as trivalent, with its 4f electrons held in the core, so their moment and levels are left out. Its PAW file is pslibrary's, regenerated with an added f projector that was set by agreement with VASP.", "The gap in r²SCAN+rVV10 is usually too narrow, but the 4f levels that are left out, above all Pr's and Tb's, can really lie inside a wide gap, and make the real one narrower still."], "structure": {"cell": {"a": 6.743, "b": 11.682, "c": 7.899, "beta": 106.56}, "sites": [["Rb", "2a", 0, 0, 0], ["Rb", "4g", 0, 0.3357, 0], ["Ho", "2d", 0, 0.5, 0.5], ["Sc", "4h", 0, 0.1669, 0.5], ["S", "4i", 0.2179, 0, 0.6866], ["S", "8j", 0.2347, 0.3278, 0.6876]], "relaxed_in": "r²SCAN+rVV10", "starting_structure": "a calculated one from the Alexandria database"}, "values": {"sites": {"Rb1": {"Vzz_1e21_V_per_m2": -8.72, "asymmetry": 0.02, "isotope": "87Rb", "quadrupole_coupling_size_MHz": 28.1, "highest_NQR_line_MHz": 14.1}, "Rb2": {"Vzz_1e21_V_per_m2": -8.61, "asymmetry": 0.0, "isotope": "87Rb", "quadrupole_coupling_size_MHz": 27.8, "highest_NQR_line_MHz": 13.9}, "Ho": {"Vzz_1e21_V_per_m2": null}, "Sc": {"Vzz_1e21_V_per_m2": 0.53, "asymmetry": 0.1, "Vzz_axis": "at 55° to its shortest bond (to S)", "isotope": "45Sc", "quadrupole_coupling_size_MHz": 2.8, "highest_NQR_line_MHz": 0.6}, "S1": {"Vzz_1e21_V_per_m2": -1.29, "asymmetry": 0.44, "isotope": "33S", "quadrupole_coupling_size_MHz": 2.17, "highest_NQR_line_MHz": 1.12}, "S2": {"Vzz_1e21_V_per_m2": -1.28, "asymmetry": 0.37, "isotope": "33S", "quadrupole_coupling_size_MHz": 2.15, "highest_NQR_line_MHz": 1.1}}}, "ground_state": {"method": "r²SCAN+rVV10", "program": "our DFT code", "energy_above_hull_meV_per_atom": 6, "magnetic_order_without_4f_moments": "none"}, "notes_on_the_results": {"notes": ["In 10²¹ V/m², Vzz comes out as +5.5 (asymmetry 0.06) at Ho. That isn't given as a value, since the 4f electrons are frozen as a round shell, which leaves out their own gradient."]}, "run_times": {"this_property": ["Our DFT code, r²SCAN+rVV10 single point with electric field gradients (12 atoms, 180 k-points): 11 s on 16 vCPUs (Intel Xeon)."]}}